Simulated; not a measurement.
{"film": "amorphous In–Ga–Zn oxide (In:Ga:Zn = 1:3:2)", "defect": "none", "method": "Plane-wave PAW DFT in VASP 6.6.1, with the potentials In_d, Ga_d_GW, Zn, O and H, at 450 eV, in a periodic amorphous cell of about 72 metal atoms, made self-consistent at the one k-point (¼, ¼, ¼). Each run begins with a rough one in PBEsol, which in a charged cell gives a BRMIX warning, as it starts from neutral atoms. Every run is a single point at a structure that r²SCAN relaxed in our DFT code, in a cell that a learned potential had quenched. The O K edge is the absorption of X-rays by one O's 1s electron, in the dipole approximation, as the mean of three polarisations. The cell is made self-consistent, without spin, with a whole 1s electron or half of one taken from that O and from the cell, in the meta-GGA r²SCAN or LAK. With that density held, the empty levels are found at four special k-points. A line's energy is its level, plus the cost in total energy of the whole hole in the same functional, plus one constant for each method, which puts crystalline ZnO's highest peak at 537.6 eV, the median of seven published spectra, which span 1.1 eV. Lines are Gaussians, 1 eV wide at half height, and there are no vibrations or excitations of a second electron. Everything is for 528 to 548 eV. The edge is where the cross-section first reaches 0.25 Mb, the mean energy is weighted by it, and a peak is a maximum that stands out by 3% of the highest. An initial-state shift is the depth of r²SCAN's 1s level with no hole, less the mean in the perfect cell. The O were drawn at random. In, Ga and Zn count as bonded to O within 2.65, 2.35 and 2.5 Å, and to H within 2.45, 2.2 and 2.25, and H to O within 1.3.", "film's_making": "The film is modelled by 8 cubic, periodic and stoichiometric cells of 168 atoms, with no surface and no hydrogen of their own. A learned potential cooled each from a melt, at 10 K/ps from 1,900 to 700 K, at no pressure. r²SCAN relaxed the cells to zero pressure, though a cube keeps a shear stress of about 1 GPa, and aged them: it put a vacancy (neutral, and +2) or a proton at each O, or a hydride beside each metal atom, relaxed, undid that and relaxed again, and kept any form that was over 0.04 eV lower with no O–O or metal–metal bond. A wider search can still find lower ones. A sputtered or ALD film isn't made so, and its structure may differ.", "known_errors": "At three sites in r²SCAN with a whole hole, a 3×3×3 mesh in place of the four k-points changed the cross-section by 1% on average, and moved the edge and peaks by at most 0.1 eV, though a faint peak can come or go. No larger cell was tried, and no second code has repeated a spectrum.", "lab_check": "Six measured peaks of crystalline β-Ga₂O₃, In₂O₃ and Mg(OH)₂ were compared with our nearest ones. On the scale that we had fixed beforehand, from the highest peaks of ZnO and MgO, r²SCAN's with a whole hole were 1.0 eV off on average, or 30% of the peaks' spacing, which misses our bar of 15%. That matched different peaks of MgO, so after seeing the spectra we set the scale here on ZnO alone. On it the miss is 0.5 eV (15%) with a whole hole in either functional, which is no fresh test. Half a hole does as well on the oxides, but gives no separate first peak in the hydroxide. The heights weren't checked, and we found no measured spectrum of a film like these or of a defect.", "series": "O K edges: perfect cells of amorphous In–Ga–Zn oxide (In:Ga:Zn = 1:3:2)", "cell": {"name": "cell 3", "atoms": "In12 Ga36 Zn24 O96", "side_Å": 12.78, "film's_density_g/cm³": 5.48}, "atoms": [{"O": "atom 138", "neighbours_(and_how_many_O_each_metal_has)": "Ga at 1.83 Å (4 O), Ga at 1.84 Å (4 O)", "initial-state_shift_in_r²SCAN_eV": -0.43, "cross-section_in_Mb_at_every_0.5_eV_from_528_eV": {"r²SCAN, whole hole": "0.00 0.00 0.00 0.00 0.00 0.02 0.06 0.15 0.33 0.57 0.77 0.89 0.86 0.80 0.83 0.92 0.97 0.94 0.79 0.68 0.62 0.58 0.66 0.72 0.63 0.56 0.52 0.49 0.45 0.37 0.30 0.27 0.26 0.26 0.27 0.28 0.30 0.31 0.33 0.34 0.33"}, "peaks_in_eV_(and_Mb)": {"r²SCAN, whole hole": "533.6 (0.89), 536.1 (0.97), 539.4 (0.73)", "r²SCAN, half a hole": "536.5 (1.11), 539.4 (0.89)", "LAK, whole hole": "533.6 (0.86), 536.0 (0.97), 539.5 (0.67)"}, "edge_eV": {"r²SCAN, whole hole": 531.82, "r²SCAN, half a hole": 531.83, "LAK, whole hole": 531.79}, "mean_energy_eV": {"r²SCAN, whole hole": 538.25, "r²SCAN, half a hole": 538.62, "LAK, whole hole": 538.24}}, {"O": "atom 81", "neighbours_(and_how_many_O_each_metal_has)": "Ga at 1.83 Å (4 O), Ga at 1.87 Å (4 O), In at 2.30 Å (6 O)", "initial-state_shift_in_r²SCAN_eV": 0.0, "cross-section_in_Mb_at_every_0.5_eV_from_528_eV": {"r²SCAN, whole hole": "0.00 0.00 0.00 0.00 0.00 0.00 0.01 0.03 0.10 0.26 0.50 0.77 0.94 1.02 1.03 0.83 0.69 0.75 0.98 1.13 1.06 0.84 0.66 0.57 0.57 0.63 0.59 0.46 0.39 0.37 0.33 0.29 0.28 0.25 0.23 0.24 0.26 0.28 0.32 0.36 0.38"}, "peaks_in_eV_(and_Mb)": {"r²SCAN, whole hole": "534.8 (1.05), 537.6 (1.13), 540.6 (0.64)", "r²SCAN, half a hole": "534.8 (1.04), 538.0 (1.22), 540.5 (0.90)", "LAK, whole hole": "534.8 (1.09), 537.6 (1.07), 540.6 (0.62)"}, "edge_eV": {"r²SCAN, whole hole": 532.49, "r²SCAN, half a hole": 532.41, "LAK, whole hole": 532.46}, "mean_energy_eV": {"r²SCAN, whole hole": 538.51, "r²SCAN, half a hole": 538.88, "LAK, whole hole": 538.51}}, {"O": "atom 136", "neighbours_(and_how_many_O_each_metal_has)": "Ga at 1.89 Å (4 O), Ga at 2.08 Å (5 O), Zn at 2.09 Å (4 O), Zn at 2.12 Å (5 O)", "initial-state_shift_in_r²SCAN_eV": 0.18, "cross-section_in_Mb_at_every_0.5_eV_from_528_eV": {"r²SCAN, whole hole": "0.00 0.00 0.00 0.00 0.00 0.00 0.01 0.04 0.13 0.30 0.52 0.73 0.89 1.10 1.18 1.06 1.02 1.06 0.96 0.84 0.86 0.75 0.59 0.50 0.48 0.50 0.51 0.58 0.63 0.56 0.45 0.36 0.29 0.26 0.25 0.25 0.24 0.25 0.27 0.28 0.29"}, "peaks_in_eV_(and_Mb)": {"r²SCAN, whole hole": "534.9 (1.19), 536.4 (1.06), 541.9 (0.63)", "r²SCAN, half a hole": "536.6 (1.23), 541.7 (0.88)", "LAK, whole hole": "534.8 (1.11), 536.3 (1.05), 542.0 (0.62)"}, "edge_eV": {"r²SCAN, whole hole": 532.39, "r²SCAN, half a hole": 532.36, "LAK, whole hole": 532.26}, "mean_energy_eV": {"r²SCAN, whole hole": 538.38, "r²SCAN, half a hole": 538.81, "LAK, whole hole": 538.35}}, {"O": "atom 126", "neighbours_(and_how_many_O_each_metal_has)": "Zn at 1.96 Å (5 O), Zn at 2.05 Å (5 O), Zn at 2.05 Å (5 O), In at 2.11 Å (6 O)", "initial-state_shift_in_r²SCAN_eV": -0.28, "cross-section_in_Mb_at_every_0.5_eV_from_528_eV": {"r²SCAN, whole hole": "0.00 0.00 0.00 0.00 0.00 0.01 0.03 0.11 0.28 0.51 0.76 1.00 1.13 1.06 0.95 0.85 0.65 0.46 0.43 0.55 0.58 0.54 0.57 0.68 0.75 0.76 0.74 0.68 0.57 0.49 0.44 0.41 0.38 0.38 0.39 0.37 0.35 0.34 0.32 0.30 0.29"}, "peaks_in_eV_(and_Mb)": {"r²SCAN, whole hole": "534.0 (1.13), 537.8 (0.59), 540.3 (0.76)", "r²SCAN, half a hole": "534.6 (1.18), 537.4 (0.66), 540.8 (0.94)", "LAK, whole hole": "533.9 (1.08), 537.8 (0.57), 540.4 (0.75)"}, "edge_eV": {"r²SCAN, whole hole": 531.94, "r²SCAN, half a hole": 531.82, "LAK, whole hole": 531.87}, "mean_energy_eV": {"r²SCAN, whole hole": 538.66, "r²SCAN, half a hole": 538.91, "LAK, whole hole": 538.62}}, {"O": "atom 109", "neighbours_(and_how_many_O_each_metal_has)": "Ga at 1.84 Å (4 O), Ga at 1.86 Å (5 O), Zn at 1.91 Å (5 O)", "initial-state_shift_in_r²SCAN_eV": -0.22, "cross-section_in_Mb_at_every_0.5_eV_from_528_eV": {"r²SCAN, whole hole": "0.00 0.00 0.00 0.00 0.00 0.00 0.01 0.05 0.17 0.36 0.51 0.61 0.74 0.91 1.00 0.98 0.90 0.79 0.74 0.70 0.64 0.62 0.66 0.73 0.74 0.65 0.57 0.55 0.55 0.53 0.50 0.46 0.42 0.38 0.37 0.38 0.40 0.38 0.35 0.33 0.34"}, "peaks_in_eV_(and_Mb)": {"r²SCAN, whole hole": "535.1 (1.00), 539.8 (0.74), 546.0 (0.40)", "r²SCAN, half a hole": "535.7 (1.04), 539.9 (0.89), 545.8 (0.51)", "LAK, whole hole": "535.3 (0.94), 539.8 (0.72), 545.9 (0.38)"}, "edge_eV": {"r²SCAN, whole hole": 532.21, "r²SCAN, half a hole": 532.31, "LAK, whole hole": 532.05}, "mean_energy_eV": {"r²SCAN, whole hole": 539.01, "r²SCAN, half a hole": 539.45, "LAK, whole hole": 538.91}}, {"O": "atom 161", "neighbours_(and_how_many_O_each_metal_has)": "Ga at 1.88 Å (4 O), Ga at 2.02 Å (5 O), In at 2.17 Å (6 O)", "initial-state_shift_in_r²SCAN_eV": -0.17, "cross-section_in_Mb_at_every_0.5_eV_from_528_eV": {"r²SCAN, whole hole": "0.00 0.00 0.00 0.00 0.00 0.01 0.04 0.15 0.44 0.87 1.18 1.18 0.96 0.74 0.61 0.57 0.57 0.53 0.48 0.46 0.44 0.39 0.40 0.48 0.56 0.64 0.72 0.77 0.77 0.69 0.57 0.48 0.42 0.40 0.42 0.42 0.39 0.38 0.35 0.34 0.37"}, "peaks_in_eV_(and_Mb)": {"r²SCAN, whole hole": "533.2 (1.22), 541.8 (0.78)", "r²SCAN, half a hole": "533.4 (1.23), 541.9 (0.93)", "LAK, whole hole": "533.1 (1.21), 541.7 (0.76)"}, "edge_eV": {"r²SCAN, whole hole": 531.72, "r²SCAN, half a hole": 531.69, "LAK, whole hole": 531.62}, "mean_energy_eV": {"r²SCAN, whole hole": 538.75, "r²SCAN, half a hole": 538.94, "LAK, whole hole": 538.69}}, {"O": "atom 110", "neighbours_(and_how_many_O_each_metal_has)": "Ga at 1.88 Å (5 O), In at 2.10 Å (5 O), In at 2.18 Å (6 O)", "initial-state_shift_in_r²SCAN_eV": -0.02, "cross-section_in_Mb_at_every_0.5_eV_from_528_eV": {"r²SCAN, whole hole": "0.00 0.00 0.00 0.00 0.00 0.01 0.03 0.12 0.34 0.68 0.87 0.94 0.91 0.81 0.75 0.71 0.65 0.56 0.53 0.64 0.75 0.72 0.68 0.73 0.81 0.79 0.70 0.55 0.44 0.40 0.36 0.32 0.29 0.27 0.28 0.30 0.28 0.26 0.28 0.30 0.30"}, "peaks_in_eV_(and_Mb)": {"r²SCAN, whole hole": "533.6 (0.94), 538.1 (0.75), 540.1 (0.81)", "r²SCAN, half a hole": "533.4 (0.94), 535.0 (0.88), 537.8 (0.85), 540.3 (1.03)", "LAK, whole hole": "533.5 (0.87), 538.0 (0.70), 540.2 (0.80), 545.5 (0.29)"}, "edge_eV": {"r²SCAN, whole hole": 531.84, "r²SCAN, half a hole": 531.68, "LAK, whole hole": 531.76}, "mean_energy_eV": {"r²SCAN, whole hole": 538.39, "r²SCAN, half a hole": 538.63, "LAK, whole hole": 538.39}}, {"O": "atom 112", "neighbours_(and_how_many_O_each_metal_has)": "Ga at 1.95 Å (5 O), Zn at 1.96 Å (4 O), Zn at 2.00 Å (4 O), In at 2.20 Å (5 O)", "initial-state_shift_in_r²SCAN_eV": 0.08, "cross-section_in_Mb_at_every_0.5_eV_from_528_eV": {"r²SCAN, whole hole": "0.00 0.00 0.00 0.00 0.00 0.00 0.01 0.04 0.14 0.29 0.51 0.79 1.06 1.17 1.01 0.81 0.70 0.67 0.76 0.88 0.86 0.72 0.57 0.52 0.61 0.77 0.74 0.61 0.55 0.54 0.47 0.42 0.39 0.35 0.34 0.35 0.34 0.31 0.28 0.28 0.28"}, "peaks_in_eV_(and_Mb)": {"r²SCAN, whole hole": "534.4 (1.18), 537.7 (0.89), 540.7 (0.78)", "r²SCAN, half a hole": "534.6 (1.15), 537.7 (1.02), 540.6 (0.96)", "LAK, whole hole": "534.3 (1.13), 537.6 (0.85), 540.6 (0.73)"}, "edge_eV": {"r²SCAN, whole hole": 532.38, "r²SCAN, half a hole": 532.35, "LAK, whole hole": 532.27}, "mean_energy_eV": {"r²SCAN, whole hole": 538.75, "r²SCAN, half a hole": 539.11, "LAK, whole hole": 538.7}}], "mean_spectrum_of_those_atoms": {"cross-section_in_Mb_at_every_0.5_eV_from_528_eV": {"r²SCAN, whole hole": "0.00 0.00 0.00 0.00 0.00 0.01 0.02 0.09 0.24 0.48 0.70 0.86 0.94 0.95 0.92 0.84 0.77 0.72 0.71 0.74 0.73 0.64 0.60 0.62 0.64 0.66 0.64 0.59 0.54 0.49 0.43 0.38 0.34 0.32 0.32 0.32 0.32 0.32 0.31 0.32 0.32", "r²SCAN, half a hole": "0.00 0.00 0.00 0.00 0.00 0.02 0.05 0.13 0.25 0.43 0.62 0.77 0.86 0.96 0.98 0.92 0.86 0.84 0.88 0.90 0.85 0.77 0.72 0.75 0.81 0.85 0.82 0.77 0.72 0.64 0.55 0.48 0.42 0.40 0.40 0.40 0.39 0.37 0.36 0.36 0.35", "LAK, whole hole": "0.00 0.00 0.00 0.00 0.00 0.01 0.03 0.11 0.28 0.51 0.72 0.85 0.90 0.92 0.89 0.82 0.75 0.69 0.68 0.70 0.68 0.60 0.56 0.59 0.62 0.64 0.62 0.57 0.53 0.48 0.42 0.37 0.33 0.31 0.31 0.32 0.32 0.31 0.30 0.31 0.32"}, "peaks_in_eV_(and_Mb)": {"r²SCAN, whole hole": "534.4 (0.95), 537.7 (0.74), 540.5 (0.66)", "r²SCAN, half a hole": "534.8 (0.99), 537.4 (0.90), 540.6 (0.85)", "LAK, whole hole": "534.5 (0.92), 537.6 (0.70), 540.5 (0.64)"}, "edge_eV": {"r²SCAN, whole hole": 532.02, "r²SCAN, half a hole": 531.99, "LAK, whole hole": 531.94}, "mean_energy_eV": {"r²SCAN, whole hole": 538.59, "r²SCAN, half a hole": 538.92, "LAK, whole hole": 538.55}}, "run_times": ["r²SCAN ground state, with core levels and field gradients, in VASP (168 atoms): 757 s on 16 vCPUs (AMD EPYC).", "r²SCAN single point with a core hole, and its absorption at that density, in VASP, 8 runs (168 atoms): 1,443 to 2,134 s each on 16 vCPUs (AMD EPYC, Intel Xeon).", "r²SCAN single point with half a core hole, and its absorption at that density, in VASP, 8 runs (168 atoms): 1,605 to 3,093 s each on 16 vCPUs (AMD EPYC, Intel Xeon).", "LAK single point with a core hole, and its absorption at that density, in VASP, 8 runs (168 atoms): 1,743 to 3,157 s each on 16 vCPUs (AMD EPYC, Intel Xeon).", "LAK ground state, with core levels and field gradients, in VASP (168 atoms): 956 s on 16 vCPUs (AMD EPYC)."]}